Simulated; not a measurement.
{"formula": "SrBiGaO5", "space_group": "C2/c", "property": "dielectric response", "method": {"name": "r²SCAN perturbation theory, at 0 K", "program": "dft", "known_error": "In our tests of r²SCAN on salts of Pb or Bi, without spin–orbit coupling, the static permittivity was typically 17% from the measured one and up to 68% (12 crystals), and no electronic permittivity under 10 was compared with a measurement."}, "notes": ["The indices and the reflectance, at normal incidence, hold well below the gap and above the vibrations, and the polarisability is by Clausius and Mossotti's relation. A single permittivity is a mean over directions, and the single index and the reflectance follow from the mean electronic permittivity. The principal indices are listed lowest first, and the birefringence is their spread.", "Tensors have x along a and y in the plane of a and b, and a Born tensor is that of the atom at its site's listed position, with a row for each direction of the field. An element's sites are numbered in the structure's order.", "The listed frequencies are harmonic, at Γ and transverse, with each degenerate set given once. Stability away from Γ wasn't calculated.", "The remaining notes are on the crystal's structure and ground state.", "The gap in r²SCAN is typically 20 to 30% too narrow, by our tests."], "structure": {"cell": {"a": 7.015, "b": 9.51, "c": 7.6, "beta": 114.2}, "sites": [["Sr", "4e", 0, 0.3388, 0.25], ["Bi", "4a", 0, 0, 0], ["Ga", "4e", 0, 0.6887, 0.25], ["O", "4e", 0, 0.083, 0.25], ["O", "8f", 0.1067, 0.2041, 0.6089], ["O", "8f", 0.1869, 0.4383, 0.9207]], "relaxed_in": "r²SCAN", "starting_structure": "a calculated one from the Alexandria database"}, "values": {"static_permittivity": 15.8, "electronic_permittivity": 4.3, "ionic_permittivity": 11.5, "refractive_index": 2.07, "principal_refractive_indices": [2.041, 2.07, 2.11], "birefringence": 0.069, "reflectance_below_the_gap": 0.122, "electronic_polarisability_Å3_per_formula_unit": 14.5, "static_permittivity_tensor": [[16.9, 0, -6.6], [0, 9.86, 0], [-6.6, 0, 20.5]], "electronic_permittivity_tensor": [[4.22, 0, 0.11], [0, 4.28, 0], [0.11, 0, 4.39]], "born_charges_e": [{"site": "Sr", "mean": 2.53, "tensor": [[2.61, 0, 0.24], [0, 2.78, 0], [0.27, 0, 2.2]]}, {"site": "Bi", "mean": 4.82, "tensor": [[4.66, 0.12, -0.59], [0.47, 4.42, -0.17], [0.17, 0.64, 5.39]]}, {"site": "Ga", "mean": 3.04, "tensor": [[2.75, 0, 0.78], [0, 3.44, 0], [-0.42, 0, 2.92]]}, {"site": "O1", "mean": -2.1, "tensor": [[-1.55, 0, 0.81], [0, -1.8, 0], [0.71, 0, -2.94]]}, {"site": "O2", "mean": -2.06, "tensor": [[-1.82, 0.23, 0.12], [0.25, -2.4, -0.51], [0.19, -0.5, -1.94]]}, {"site": "O3", "mean": -2.09, "tensor": [[-2.41, -0.55, -0.73], [-0.48, -2.02, -0.32], [-0.55, -0.4, -1.84]]}], "infrared_active_frequencies_cm-1": [39, 103, 109, 141, 164, 171, 185, 203, 211, 219, 251, 251, 264, 339, 357, 371, 413, 419, 461, 587, 613, 620, 675, 707], "permittivity_that_each_adds": [4.97, 0.04, 0.01, 0.34, 1.13, 0.0, 0.06, 0.0, 0.45, 0.41, 0.08, 0.41, 1.24, 0.12, 0.2, 0.35, 0.19, 0.36, 0.09, 0.3, 0.28, 0.38, 0.04, 0.0], "other_optical_frequencies_cm-1": [35, 76, 123, 142, 183, 190, 205, 225, 239, 281, 326, 374, 388, 421, 448, 459, 564, 576, 602, 711, 726], "highest_polar_longitudinal_frequency_cm-1": 722}, "ground_state": {"method": "r²SCAN", "program": "dft", "energy_above_hull_meV_per_atom": 10, "magnetic_order": "none"}, "notes_on_the_results": {"notes": ["Of the 11.5 that the ions add to the mean permittivity, 4.97 comes from the vibration at 39 cm⁻¹ (kinetic energy 74% Sr and 21% Bi), 1.24 from that at 264 cm⁻¹ (71% O and 13% Ga) and 1.13 from that at 164 cm⁻¹ (41% O, 28% Bi and 24% Ga). The polar vibrations' mean frequency, weighted by what each adds and taken over inverse squares, is 58 cm⁻¹.", "The lowest optical vibration's kinetic energy is 90% Sr, and the highest one's 95% O.", "The structure's symmetry forbids piezoelectricity."]}, "run_times": {"this_property": ["r²SCAN DFPT Γ-point phonons, permittivity and Born charges with their ground state (16 atoms, 84 k-points, further k-points of its own for the field's response): 2.4 min on 16 vCPUs (AMD EPYC)."]}}